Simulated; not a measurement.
{"formula": "Ba2Ag3Al5", "space_group": "Ibam", "property": "relaxed structure and formation energy", "method": {"name": "r²SCAN", "program": "dft", "known_error": "On alloys and other crystals with few anions or none in our tests, it missed measured formation enthalpies by 0.05 eV per atom and volumes by 1.5% on average. Its competing phases and elements may have used any of our builds. Put on one zero, their energies agreed within 0.13 meV per atom in nine of ten, but about one magnetic run in fifty ended in another state."}, "notes": ["A learned potential took the relaxation's first steps, and DFT finished it. No distortion of lower symmetry was looked for, except any that an order of spins or orbitals brings, so the crystal may be unstable against one.", "The hull is built from a list of measured and predicted phases of these elements, in the same method. Most of those were relaxed by a learned potential and then loosely by DFT, which in a few left the potential's cell as it was.", "In our tests the cohesive energies of 22 transition metals missed by 0.4 eV per atom on average, and a compound carries its elements' errors in proportion.", "The states at the Fermi level are averaged over about 0.1 eV.", "A label such as Ag1 counts that element's sites, in the structure's order.", "The formation energy is relative to bcc Ba, fcc Ag and fcc Al.", "Our list of phases has no other structure of this formula, so none was compared."], "values": {"formation_energy_eV_per_atom": -0.243, "energy_above_hull_meV_per_atom": 59, "cohesive_energy_eV_per_atom": 3.31, "band_gap_eV": 0.0, "states_at_fermi_level_per_eV_per_atom": 0.46, "unenhanced_sommerfeld_coefficient_mJ_per_K2_per_mol_of_atoms": 1.08, "density_g_per_cm3": 5.15, "volume_Å3_per_atom": 23.65, "magnetic_order": "none", "dimensions_of_bonding": 3, "is_polar": false, "nearest_neighbours_Å": {"Ag–Al": 2.68, "Al–Al": 2.71, "Ba–Ag": 3.45}, "neighbours": {"Ba": "6 Ag (1 at 3.45, 3 at 3.51 and 2 at 3.57 Å) and 10 Al at 3.50 to 3.72 Å", "Ag1": "4 Al at 2.72 Å, 2 Ag at 3.22 Å and 4 Ba at 3.57 Å [2 more Al at 3.44 Å]", "Ag2": "5 Al (2 at 2.68, 2 at 2.71 and 1 at 2.80 Å) and 4 Ba (1 at 3.45 and 3 at 3.51 Å)", "Al1": "4 Ag at 2.71 Å, 4 Al (2 at 3.02 and 2 at 3.22 Å) and 4 Ba at 3.72 Å [distorted cuboctahedron]", "Al2": "2 Ag at 2.68 Å, 5 Al (2 at 2.71, 1 at 3.02 and 2 at 3.22 Å) and 4 Ba (2 at 3.63 and 2 at 3.67 Å) [1 more Ag at 3.44 Å]", "Al3": "2 Al at 2.71 Å, 3 Ag (2 at 2.72 and 1 at 2.80 Å) and 4 Ba (1 at 3.50, 2 at 3.51 and 1 at 3.62 Å)"}, "lowest_mixture_of_other_formulas": [{"formula": "Ba2Ag5Al5", "space_group": "Amm2", "share_of_atoms": 0.72, "formation_energy_eV_per_atom": -0.306, "structure_is_from": "the Materials Project"}, {"formula": "Ba21Al40", "space_group": "P31m", "share_of_atoms": 0.166, "formation_energy_eV_per_atom": -0.298, "structure_is_from": "the Materials Project"}, {"formula": "BaAl4", "space_group": "I4/mmm", "share_of_atoms": 0.114, "formation_energy_eV_per_atom": -0.28, "structure_is_from": "the Materials Project"}], "energy_above_that_mixture_meV_per_atom": 59}, "structure": {"cell": {"a": 11.37, "b": 12.916, "c": 6.442}, "sites": [["Ba", "8j", 0.2415, 0.1253, 0], ["Ag", "4a", 0, 0, 0.25], ["Ag", "8j", 0.1358, 0.3807, 0], ["Al", "4b", 0.5, 0, 0.25], ["Al", "8g", 0, 0.266, 0.25], ["Al", "8j", 0.1184, 0.8667, 0]], "relaxed_in": "r²SCAN", "before_relaxation": {"source": "a calculated one from the Alexandria database", "space_group": "Ibam", "cell": {"a": 11.328, "b": 12.992, "c": 6.527}, "sites": [["Ba", "8j", 0.245, 0.1263, 0], ["Ag", "4a", 0, 0, 0.25], ["Ag", "8j", 0.1339, 0.3795, 0], ["Al", "4b", 0.5, 0, 0.25], ["Al", "8g", 0, 0.2615, 0.25], ["Al", "8j", 0.1213, 0.8692, 0]]}}, "notes_on_the_results": {"notes": ["No lower state came from starting with parallel spins."]}, "run_times": {"relaxation_and_ground_state": ["The learned potential PET-MAD, first guess at the structure, which DFT may not use (20 atoms): 14 s on 4 vCPUs (AMD EPYC).", "r²SCAN single point, 2 runs (20 atoms): 19 s (81 k-points, light settings) and 23 s (24 k-points, spin-polarised) on 4 vCPUs (AMD EPYC).", "r²SCAN single point, 3 runs (20 atoms): from 11 s (81 k-points, spin-polarised, light settings) to 14 s (256 k-points) on 16 vCPUs (AMD EPYC), summing to 38 s.", "r²SCAN relaxation (20 atoms, 96 k-points, 5 steps): 14 s on 16 vCPUs (AMD EPYC).", "r²SCAN single point with band energies (20 atoms, 96 k-points, bands at 108 k-points): 26 s on 16 vCPUs (AMD EPYC).", "Together these used 25 vCPU-minutes."]}}